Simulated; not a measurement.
{"formula": "KNaSmTaO5", "space_group": "P4/nmm", "property": "point defect", "of": {"defect": "Ni on Ta's site"}, "method": {"name": "r²SCAN supercell at one k-point, searched from several starting structures in PBEsol, relaxed in VASP, given its energies by single points in our DFT code, corrected for its size, and set against HSE06's band edges", "program": "VASP 6.6.1 for the supercells' structures, with our DFT code for their energies, our DFT code for the band edges and the permittivity, and pydefect 0.10.1 for the correction", "known_error": "Twenty-nine levels of Ti to Cu, nearly all in tetrahedral semiconductors, were 0.2 eV from measured ones on average, but both in gaps of over 3.5 eV were 0.8 too high; formation energies were 0.5 eV off for Schottky and Frenkel pairs, nearly all in halides, and a like calculation of neutral oxygen vacancies was 0.8 eV off. All those tests but the oxygen vacancies' had VASP's energies for the supercells, and not our DFT code's. The cells weren't relaxed again in our DFT code, which would usually change the energies only slightly. A capture's relaxation and emission peak are more sensitive to that."}, "notes": ["Charges from +1 to −4 were calculated, in a supercell of 72 atoms whose images lie 11.4 Å apart. There, at one mean-value k-point, away from Γ, VASP relaxed 29 defect structures with PBEsol, and then, with r²SCAN, the best at each charge that the defect held. A relaxation stops, often at its first step in the second functional, once it is predicted to gain under 4 meV more in the first or 8 meV in the second, and that gain is counted. One that runs out of steps may have up to 50 meV left. The size correction (after Kumagai and Oba) uses a static permittivity of 12.2 to 12.8 by axis.", "The remaining notes are on the crystal's structure and ground state.", "Sm is calculated as trivalent, with its 4f electrons held in the core, so their moment and levels are left out. Its PAW file is pslibrary's, regenerated with an added f projector that was set by agreement with VASP.", "Sm's empty 4f level may really lie below the conduction band, and narrow the gap.", "The gap in r²SCAN is usually too narrow, unless a real 4f level lies inside it.", "The ground state's values with spin–orbit coupling are our DFT code's without it, plus the changes that VASP finds in r²SCAN, since our DFT code can't add it with our PAW files that hold 4f electrons in the core."], "caution": "Some of these results are doubtful; see the notes after them.", "structure": {"origin_choice": 2, "cell": {"a": 5.691, "c": 8.226}, "sites": [["K", "2a", 0.75, 0.25, 0], ["Na", "2c", 0.25, 0.25, 0.2411], ["Sm", "2b", 0.75, 0.25, 0.5], ["Ta", "2c", 0.25, 0.25, 0.7407], ["O", "2c", 0.25, 0.25, 0.9649], ["O", "8j", 0.0187, 0.0187, 0.6693]], "relaxed_in": "r²SCAN", "starting_structure": "a calculated one from the Materials Project"}, "values": {"host_band_gap_eV": 5.08, "stable_charges": [0, -1, -2, -3], "further_charges_may_be_stable": true, "transition_levels": [{"charges": "0/-1", "above_valence_band_eV": 1.45, "below_conduction_band_eV": 3.63}, {"charges": "-1/-2", "above_valence_band_eV": 2.74, "below_conduction_band_eV": 2.34}, {"charges": "-2/-3", "above_valence_band_eV": 3.95, "below_conduction_band_eV": 1.13}], "formation_energy_with_fermi_level_at_valence_band_top_eV": {"0": 1.89, "-1": 3.34, "-2": 6.07, "-3": 10.03, "-4": 15.62}, "formation_energy_with_fermi_level_in_mid_gap_eV": 0.8, "growth_for_these_energies": {"favours_the_defect": "most", "chemical_potentials_from_elements_at_0_K_eV": {"Ni": -1.43, "Ta": -9.84}, "in_equilibrium_with": ["O₂ gas at 1000 K and 1 bar", "solid K₃TaO₄ (structure by analogy)", "solid Na₃TaO₄ (structure by analogy)", "solid K₂Na₂Sm₄Ta₂O₁₃ from the Materials Project", "solid K₄Ni₃O₆ from the Materials Project"]}, "unpaired_electrons": {"0": 3, "-1": null, "-2": 1, "-3": 2}, "capture_of_a_carrier": {"charge_before": -2, "captures": "hole", "zero_phonon_line_eV": 2.74, "relaxation_energy_eV": 1.12, "mean_phonon_energy_meV": 53, "huang_rhys_factor": 21.2, "classical_barrier_to_nonradiative_capture_eV": 0.59, "emission_peak_if_radiative_eV": 1.62, "emission_width_at_300_K_eV": 0.65}}, "ground_state": {"method": "r²SCAN", "program": "our DFT code", "energy_above_hull_meV_per_atom": 0, "magnetic_order_without_4f_moments": "none"}, "notes_on_the_results": {"notes": ["Aligned by the mean electrostatic potential, HSE06's valence-band top lies 0.71 eV below r²SCAN's, and its conduction-band bottom 0.31 eV above r²SCAN's, whose gap is 4.05 eV with the supercell's settings. These values leave out spin–orbit coupling, which hardly changes the ground state's gap. The 4f electrons of Sm are held in the core, so any band edge, level or trapping that they would bring is left out. Unless it is said below, a deep level stays put while those edges move, so its depth changes by that edge's shift.", "The formation energies and levels are from single points in our DFT code with r²SCAN, at the same k-point, on the structures that VASP relaxed: the perfect cell's and the defect's at charges of +1, 0, −1, −2, −3 and −4. The elements' energies are our DFT code's too, as the chemical potentials are. The structures, the spins, the orbitals that decide which states count and the relaxation that follows a capture are VASP's. So are r²SCAN's own gap and band edges above, and the energy by which the perfect crystal traps a carrier, which therefore compares only roughly with the energies here. Our DFT code holds the 4f electrons of Sm in the core too, with an f projector that was set by agreement with VASP.", "At a charge of −3, with two unpaired electrons and 83% of the atoms' spin on one Ni, it has 5 O at 1.98 to 2.06 Å, where Ta had 5 O at 1.84 to 1.95 Å. At a charge of −2, with one unpaired electron and 70% of the atoms' spin on one Ni, it has 5 O at 1.90 to 2.04 Å, where Ta had 5 O at 1.84 to 1.95 Å, and lies 0.3 Å off the site. At a charge of −1, it has 5 O at 1.82 to 1.87 Å, where Ta had 5 O at 1.84 to 1.95 Å. At a charge of 0, with three unpaired electrons and 73% of the atoms' spin on one Ni and one O, it has 5 O at 1.80 to 1.85 Å, where Ta had 5 O at 1.84 to 1.95 Å. At a charge of +1, with four unpaired electrons and 54% of the atoms' spin on one Ni and one O, it has 5 O at 1.79 to 1.83 Å, where Ta had 5 O at 1.84 to 1.95 Å.", "At a charge of −2 the defect can capture a hole from the valence-band top, which frees 2.74 eV. The atoms then move, by 2.0 amu^½ Å in mass-weighted distance, and give 1.12 eV to phonons, so the emission peaks at 1.62 eV. Of that relaxation, 0.50 eV is the correction for the cell's size, mostly for the ions' polarisation beyond it. The motion and its forces are only those within the cell. By the forces that set off that motion, the phonons' mean energy is 53 meV, and so the Huang–Rhys factor is 21. That makes the band 0.57 eV wide at half its height in the cold, and 0.65 eV at 300 K. The two states' parabolas cross 0.59 eV up, which is the classical barrier to capture without light. Any error in HSE06's gap passes into these energies. Stiff modes rule the phonons' mean energy, so the Huang–Rhys factor is a lower bound. This isn't the light of a transition within Ni's own d or f shells, which wasn't calculated. The hole is taken from its band's edge, though by this method it first traps itself in this crystal, by 0.81 eV, which would lower the zero-phonon line by as much. In our tests in GaN, this method's emission peaks were 0.15 to 0.9 eV too low.", "Where Ni has a partly filled d or f shell, its levels are less sure, since r²SCAN misplaces such a shell. The spin isn't settled, since with two unpaired electrons the charge of −1 lies only about 0.06 eV higher than with none.", "At a charge of +1, but for the move of the valence-band top to HSE06's, holes are bound hardly more deeply than in the perfect crystal, if at all, and may lie on the host. So that charge isn't counted. Whether a charge more positive than 0 is stable isn't known, since that turns on an energy that this method can't give.", "These numbers aren't settled, and are only for information. With the Fermi level at the valence-band top, the formation energy came out at 1.29 eV at a charge of +1. Counted from the valence-band top, the runs put the level (+1/0) at 0.59 eV.", "O₂ is taken as no richer than at 1000 K and 1 bar, and all else is at 0 K. With the Fermi level less than 2.04 eV below the conduction-band bottom its energy is below zero, so it would form until it had pushed the Fermi level back.", "The size correction reaches 3.1 eV, so the energy at a charge of −3 and −4 is less sure. Only the nearest neighbours are listed, so longer bonds may be left out. In such a compound of Ta, HSE06's gap may be too wide as well as too narrow, and the levels' depths err with it. The edges' error also passes into the formation energies of charged states, and of those with a shallow or localised carrier."]}, "run_times": {"this_property": ["Our DFT code, r²SCAN single point (18 atoms, 36 k-points): 11 s on 4 vCPUs (Intel Xeon).", "Our DFT code, HSE06 single point (18 atoms, 32 k-points): 41 s on 16 vCPUs (Intel Xeon).", "Our DFT code, r²SCAN single point with band energies (18 atoms, 64 k-points, bands at 4 k-points): 17 s on 4 vCPUs (Intel Xeon).", "Our DFT code, r²SCAN DFPT Γ-point phonons, permittivity and Born charges with their ground state (18 atoms, 36 k-points): 3.5 min on 16 vCPUs (AMD EPYC).", "pydefect, finite-size charge corrections, 36 runs: 1 to 4 s each on 4 vCPUs, summing to 87 s.", "Our DFT code, r²SCAN single point, 7 runs (72 atoms, 1 k-point): from 8 s to 28 s (spin-polarised, charged cell) on 16 vCPUs (Intel Xeon), summing to 2.5 min.", "Its runs, timed or not, include those on the perfect crystal, and any on an element, but not those behind its hull of competing phases."]}}